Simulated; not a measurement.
{"formula": "Rb2Ni(SO4)2·6H2O", "space_group": "P2_1/c", "property": "magnetic ordering temperature, exchange couplings and magnons", "method": {"name": "r²SCAN+U (U = 2.4 eV on Ni) fit to collinear orders' energies, with a classical Monte Carlo", "program": "The DFT code and UppASD 6.0.2", "known_error": "On oxides and fluorides with a U it was mostly too low, and came within a quarter of the measured ordering temperature for 7 of 9 in our first test but only 1 of 11 in a second, where it gave 0.1 to 2 times the measured one, and it was far too high for a ferromagnetic iodide."}, "notes": ["These values belong to the calculated collinear order, which may well not be the real one, and another order would have others.", "The couplings are from the energies of collinear orders, with the relaxed crystal held. 13 runs were made, in cells of up to 124 atoms. The k-meshes have 8 to 20 points.", "The remaining notes are on the crystal's structure and ground state.", "In our tests on oxides of divalent Mn or Ni, the gap in r²SCAN with a U was mostly too narrow, by up to 1.8 eV.", "r²SCAN+U can choose the wrong magnetic order, or give one to a crystal that really has none."], "caution": "The crystal's structure or ground state is in some doubt; see the notes after the results.", "values": {"curie_temperature_K": null}, "structure": {"cell": {"a": 6.234, "b": 12.349, "c": 9.077, "beta": 105.95}, "sites": [["Rb", "4e", 0.3477, 0.1513, 0.633], ["Ni", "2a", 0, 0, 0], ["H", "4e", 0.009, 0.6856, 0.645], ["H", "4e", 0.0731, 0.596, 0.772], ["H", "4e", 0.0855, 0.1254, 0.244], ["H", "4e", 0.3159, 0.0922, 0.2129], ["H", "4e", 0.3202, 0.6423, 0.5262], ["H", "4e", 0.3389, 0.557, 0.4046], ["S", "4e", 0.2702, 0.6376, 0.0958], ["O", "4e", 0.0247, 0.1108, 0.8315], ["O", "4e", 0.0576, 0.6761, 0.1222], ["O", "4e", 0.16, 0.1125, 0.1636], ["O", "4e", 0.2252, 0.571, 0.9554], ["O", "4e", 0.2993, 0.5648, 0.5014], ["O", "4e", 0.3944, 0.5704, 0.2278], ["O", "4e", 0.4109, 0.732, 0.0827]], "relaxed_in": "r²SCAN+U (U = 2.4 eV on Ni)", "starting_structure": "a measured one from the Crystallography Open Database"}, "ground_state": {"method": "r²SCAN+U", "program": "dft", "energy_above_hull_meV_per_atom": 0, "magnetic_order": "ferromagnetic", "kind_of_order_is_decided_in_this_method": false}, "notes_on_the_results": {"notes": ["They are fitted to E = −Σ J e·e over pairs of unit vectors, so a positive J favours parallel spins. There are 4 couplings, out to 9.1 Å, which take in those of longer bonds. The fit misses the energies by 0.00 meV per spin, where those energies span 0.02 meV per spin. The spins are Ni 2.0 μB, by the orders' net moments.", "No coupling reaches 0.01 meV, so its spins are as good as free, and there are no values.", "The remaining notes are on the crystal's structure and ground state.", "The magnetic order is undecided, since the lowest states are too close to rank with confidence."]}, "run_times": {"this_property": ["r²SCAN+U single point, 13 runs (spin-polarised): from 18 s (62 atoms, 20 k-points) to 75 s (124 atoms, 8 k-points) on 16 vCPUs (AMD EPYC), summing to 8.0 min."]}}